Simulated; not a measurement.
{"formula": "ReB4", "space_group": "P6_3/mmc", "property": "the elastic constants, and the bulk, shear and Young's moduli, in a hybrid", "method": {"name": "small strains in a hybrid, starting from the crystal as relaxed in r²SCAN0", "program": "dft", "run_in": "r²SCAN0", "as_run": ["The DFT code strained the relaxed crystal in r²SCAN0. Its stresses are corrected for a coarse k-mesh by runs of r²SCAN. r²SCAN has next to no gap there, so a second coarse mesh checks that correction. With unscreened exchange a metal's shear constants may be further off."], "in_general": "The crystal is strained slightly along each independent direction, in the hybrid that relaxed it and its own magnetic order. Each cell's atoms are relaxed on a coarse k-mesh, and r²SCAN's change of stress on a fine one corrects for that, except in a magnetic or correlated insulator, or where a strain nearly closes r²SCAN's gap. The moduli are Hill's means at 0 K. The DFT code relaxes the crystal and each strained cell's atoms, and gives the stresses. Our own scripts combine them and fit the constants.", "caveats": ["Those differ slightly, which adds to the error of any difference between the runs, and can by itself fail a check."]}, "notes": ["The DFT code strained the relaxed crystal in r²SCAN0. Its stresses are corrected for a coarse k-mesh by runs of r²SCAN. r²SCAN has next to no gap there, so a second coarse mesh checks that correction. With unscreened exchange a metal's shear constants may be further off."], "values": {"bulk_modulus_in_GPa": 343, "shear_modulus_in_GPa": 271, "Young's_modulus_in_GPa": 643}, "structure": {"cell": {"a": 2.909, "c": 10.744}, "sites": [["Re", "2c", "1/3", "2/3", 0.25], ["B", "4f", "1/3", "2/3", 0.0416], ["B", "4f", "1/3", "2/3", 0.616]], "relaxed_in": "r²SCAN0", "starting_structure": "a guess, made by putting its elements into the structure of WB4 from the Open Quantum Materials Database"}, "notes_on_the_results": {"notes": ["Elastic constants in GPa (atoms relaxed under strains of about 2%, x along a and y in the plane of a and b): C₁₁ = 657, C₁₂ = 127, C₁₃ = 117, C₃₃ = 1133, C₄₄ = 220.", "A polycrystal, by Hill's mean: bulk modulus 343 GPa, shear modulus 271 GPa, Young's modulus 643 GPa, Poisson's ratio 0.19.", "With 300 k-points on the coarse mesh in place of 243, the bulk and shear moduli are 343 and 263 GPa, and single strains' stiffnesses move by up to 4%.", "Held at r²SCAN0's lattice and not its own, and with its atoms relaxed, r²SCAN gives a bulk modulus of 344 GPa and a shear modulus of 251 GPa."], "on_the_method": {"caveats": ["With 300 k-points on the coarse mesh in place of 243, the bulk and shear moduli are 343 and 263 GPa, and single strains' stiffnesses move by up to 4%."]}}, "run_times": {"this_calculation": ["r²SCAN relaxation in a fixed cell for the elastic constants, 5 runs (10 atoms, 2,400 k-points): from 6 s (4 steps) to 30 s (5 steps) on 16 vCPUs (AMD EPYC), summing to 77 s.", "r²SCAN0 relaxation in a fixed cell for the elastic constants, 4 runs (10 atoms, 243 k-points): from 49 s (5 steps) to 2.2 min (6 steps) on 16 vCPUs (AMD EPYC), summing to 5.7 min.", "r²SCAN single point for the elastic constants, 8 runs (10 atoms): from 3 s (243 k-points) to 6 s (300 k-points) on 4 vCPUs (AMD EPYC), summing to 35 s.", "r²SCAN single point for the elastic constants, 2 runs (10 atoms, 2,400 k-points): 6 s each on 4 vCPUs (AMD EPYC).", "r²SCAN single point for the elastic constants, 2 runs (10 atoms, 2,400 k-points): 6 s each on 16 vCPUs (AMD EPYC).", "r²SCAN0 single point for the elastic constants, 4 runs (10 atoms, 300 k-points): 13 s to 1.8 min each on 16 vCPUs (AMD EPYC), summing to 2.8 min.", "Together these used 2.7 vCPU-hours."]}}